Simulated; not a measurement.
{"formula": "Sr2Ag3RuO6", "space_group": "C2/m", "property": "band gap and magnetic moments under pressure", "method": {"name": "r²SCAN, from cells of slightly less and more volume with the shape and atoms relaxed, at 0 K", "program": "dft", "known_error": "In our tests of r²SCAN on nine mostly stiff crystals without moments, the gap's dE/d ln V was on average 1.0 eV from the measured one and its dE/dP 7 meV per GPa, though a soft crystal's error per GPa can be many times that, and those tests say nothing of a magnet's slopes."}, "notes": ["The remaining notes are on the crystal's structure and ground state.", "r²SCAN can choose the wrong magnetic order, or give one to a crystal that really has none."], "caution": "Some of these results are doubtful; see the notes after them.", "structure": {"cell": {"a": 6.035, "b": 10.613, "c": 6.568, "beta": 108.94}, "sites": [["Ag", "2a", 0, 0, 0], ["Ag", "4g", 0, 0.3655, 0], ["Sr", "4h", 0, 0.1672, 0.5], ["Ru", "2d", 0, 0.5, 0.5], ["O", "4i", 0.1653, 0, 0.3272], ["O", "8j", 0.0733, 0.3646, 0.3275]], "relaxed_in": "r²SCAN", "starting_structure": "a calculated one from the Alexandria database"}, "values": {"gap_slope_with_pressure_meV_per_GPa": -9.4, "gap_slope_with_log_volume_eV": 0.82, "least_direct_gap_slope_with_log_volume_eV": 0.82, "log_moment_slope_with_log_volume": 0.17, "hydrostatic_bulk_modulus_GPa": 87.0}, "ground_state": {"method": "r²SCAN", "program": "dft", "energy_above_hull_meV_per_atom": 38, "band_gap_eV": 0.85, "magnetic_order": "antiferromagnetic"}, "notes_on_the_results": {"notes": ["With 2% less and more volume (steps of 0.02 in ln V), and the shape and atoms relaxed, in the same magnetic order, the pressure changes by +1.81 and −1.67 GPa, which is a bulk modulus of 87.0 GPa. Each 1% of volume changes a by 0.40%, b by 0.48% and c by 0.10%, and the angles too.", "The r²SCAN gap changes by −16 meV when squeezed and by +16 meV when stretched, so dE/d ln V is 0.82 eV and dE/dP is −9.4 meV per GPa.", "The gap stays direct, so the least direct gap has nearly the same slope.", "The integral of the spin density's size, which is 0.25 μB per atom, changes by −0.35% when squeezed and by +0.33% when stretched, so d ln m/d ln V is 0.17.", "Its elastic constants didn't settle whether the structure is mechanically stable, and these results are for it with its symmetry kept.", "A slope of under 1 eV in the volume is within the method's error, so even its sign is unsure.", "The remaining notes are on the crystal's structure and ground state.", "Without a U, the gap in r²SCAN of a compound with moments on an open d shell can be several times too narrow.", "The ground state leaves out spin–orbit coupling, which is strong on Ru, and can change or remove the moments, and with them the order and any gap."]}, "run_times": {"this_property": ["r²SCAN relaxation in a fixed cell, 9 runs (24 atoms, 108 k-points, spin-polarised): from 42 s (1 step) to 91 s (4 steps) on 16 vCPUs (AMD EPYC), summing to 8.9 min.", "r²SCAN single point with band energies, 3 runs (24 atoms, 108 k-points, bands at 32 k-points, spin-polarised): 27 to 46 s each on 16 vCPUs (AMD EPYC), summing to 1.8 min.", "Together these used 2.9 vCPU-hours."]}}